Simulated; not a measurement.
{"formula": "Ti6Ni16Si7", "space_group": "Fm-3m", "property": "dilute substitutional solute", "of": {"solute": "La"}, "method": {"name": "r²SCAN supercell, relaxed in a fixed cell and corrected for its strain", "program": "dft", "known_error": "In pure non-magnetic metals, plain r²SCAN missed 22 measured heats of solution by 0.13 eV on average and up to 0.5, 32 changes of volume by 0.6 Å³ and up to 3.8, with transition metals' the worst, and 18 bindings with a vacancy by 0.07 eV and up to 0.2, and all three heats at saturation were 0.3 to 0.7 eV too high; no compound was checked."}, "notes": ["One atom of La took the place of one of Ti or Si or Ni in a supercell of 116 atoms that repeats every 11.1 Å, and the atoms were relaxed in the fixed cell. Each of five unlike sites was calculated.", "An element's sites are numbered in the order in which the structure lists them."], "values": {"replaces": "Ti", "heat_of_solution_from_its_element_eV": 0.55, "chemical_potential_of_the_replaced_atom_for_that_heat_from_its_element_eV": -1.59, "heat_of_solution_at_saturation_eV": 1.69, "change_of_volume_Å3_per_solute_atom": 13.9}, "structure": {"cell": {"a": 11.086}, "sites": [["Ti", "24e", 0.2978, 0, 0], ["Ni", "32f", 0.1178, 0.1178, 0.1178], ["Ni", "32f", 0.3339, 0.3339, 0.3339], ["Si", "4a", 0, 0, 0], ["Si", "24d", 0, 0.25, 0.25]], "relaxed_in": "r²SCAN", "starting_structure": "a calculated one from the Materials Project"}, "ground_state": {"method": "r²SCAN", "program": "dft", "energy_above_hull_meV_per_atom": 0, "magnetic_order": "none"}, "notes_on_the_results": {"notes": ["Its heat of solution on Ti is 0.55 eV, counted from double hcp La (space group P6_3/mmc). That is for the growth of the host that favours the solute most, with a chemical potential, counted from the element at 0 K, of −1.59 eV for Ti, in equilibrium with solid Ni₂Si from the Materials Project and solid Ni₃Si from the Materials Project. The heat would be 4.06 eV on Si1, 4.26 eV on Si2, 4.69 eV on Ni1 and 4.84 eV on Ni2, in the growth that favours each. So those differences needn't be site preferences. The La prefers the site of Ti to that of Si1 by 3.76 eV where the host is grown poorest in Ti, the site of Ti to that of Si1 by 2.63 eV where it is poorest in Si, and the site of Ti to that of Ni1 by 3.96 eV where it is poorest in Ni. At saturation the heat on Ti is 1.69 eV, with chemical potentials, counted from the elements at 0 K, of −0.71 eV for La and −1.15 eV for Ti, in equilibrium with solid TiNi₃ from the Materials Project, solid LaNi₂Si and solid LaNi₅Si₃ from Alexandria. That heat depends on how stable solid LaNi₅Si₃ really is, for which only a predicted structure was used. The higher the heat at saturation, the less dissolves.", "With the La on Ti, relaxing moves the nearest atoms: 8 Ni by 0.07 Å outwards on average; 4 Si by 0.10 Å outwards. The La ends 0.24 Å off the site, and as nearest neighbours has 8 Ni at 2.70 to 2.96 Å, 4 Si at 2.98 Å and 4 Ti at 3.17 Å. By the cell's stress and the host's bulk modulus, each atom of La would swell the crystal by 13.9 Å³, or 119% of a mean atom's volume. For the fixed cell's strain, 0.06 eV has been taken off its energy there. For a large misfit, larger cells changed the heats by up to 0.2 eV in our three tests, and may change them by more. This state has no moments, and no run started with one on the solute.", "On Si1 the La would change the volume by +16.3 Å³, and has 8 Ni at 2.40 Å. On Si2 it would change the volume by +17.0 Å³, and has 8 Ni at 2.40 to 2.60 Å. On Ni1 it would change the volume by +21.8 Å³, and has 4 Si at 2.58 to 2.81 Å, 6 Ni at 2.60 to 2.71 Å and 3 Ti at 2.96 Å. On Ni2 it would change the volume by +19.8 Å³, ends 0.64 Å off the site, and has 3 Ti at 2.54 Å, 3 Si at 2.69 Å and 3 Ni at 2.79 Å.", "No site between the atoms was calculated. Each cell was relaxed again after the La had been pushed 0.3 Å off its place, so that no symmetry could hold it. That gained no more than 0.02 eV. A lower form may still have been missed. Zero-point motion and the entropy of vibrations are left out."]}, "run_times": {"this_property": ["Choice of a supercell, 2 runs: 1 to 2 s each on 16 vCPUs (AMD EPYC).", "r²SCAN single point (29 atoms, 432 k-points): 45 s on 4 vCPUs (Intel Xeon Platinum 8375C).", "r²SCAN single point, 12 runs: from 12 s (29 atoms, 432 k-points) to 6.9 min (116 atoms, 108 k-points) on 16 vCPUs (Intel Xeon), summing to 37 min.", "r²SCAN relaxation in a fixed cell, 15 runs (116 atoms, 3×3×3 k-mesh): from 66 s (5 steps) to 13 min (6 steps) on 16 vCPUs (Intel Xeon), summing to 72 min.", "Together these used 29 vCPU-hours.", "Its runs, timed or not, include those on the perfect crystal, but not any shared ones behind its elements' energies and its competing phases."]}}